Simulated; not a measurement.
{"series": "Ions by the loss of H from InH(NH2)ₙ, in the gas", "what_changes": "the number of NH2 ligands, n", "about": "These values are gathered from the members' own records, and the series may have further members that aren't given here. A pair of members is compared in the methods that have both. The methods disagree on it if two put it in opposite orders, each by more than any stated margin, and it's otherwise too close to tell if one is within that margin. Signs are counted likewise. A percentage is null where the mean size is within the margin. Agreement between methods doesn't show that they're right.", "quantities": [{"quantity": "the threshold at 0 K of dissociative attachment, with the electron on what is lost, in eV", "methods_and_checks": ["A threshold is the least energy that an electron has to bring for the parts at rest, with no barrier or resonance calculated, and a negative one means that the step gives out energy. Single points in PySCF, in a triple-zeta basis with diffuse functions (quadruple zeta for CCSD(T)), on ωB97X-D3(BJ) structures, with a shared spin–orbit shift and, unless the value is vertical, zero-point energy. A member may never have been made. Each ion has the lowest form that any start reached. Other isomers weren't searched for, and may lie lower. Thresholds of attachment aren't checked against measurements."], "members": [{"member": "e⁻ + InH → In + H⁻", "ωB97M-V": 1.72, "PBE0-D3(BJ)": 1.78, "r²SCAN-D4": 1.74, "B2GP-PLYP-D3(BJ)": 1.86, "CCSD(T)": 1.74}, {"member": "e⁻ + InH(NH2) → In(NH2) + H⁻", "ωB97M-V": 0.33, "PBE0-D3(BJ)": 0.47, "r²SCAN-D4": 0.5, "B2GP-PLYP-D3(BJ)": 0.41, "CCSD(T)": 0.29}, {"member": "e⁻ + InH(NH2)2 → In(NH2)2 + H⁻", "ωB97M-V": 2.32, "PBE0-D3(BJ)": 2.3, "r²SCAN-D4": 2.18, "B2GP-PLYP-D3(BJ)": 2.43, "CCSD(T)": 2.33}], "agreement": {"margin": 0.05, "all methods": {"on_each_member's_sign": {"agree": 3, "disagree": 0}, "on_each_pair's_order": {"agree": 3, "disagree": 0}}, "PBE0-D3(BJ) against ωB97M-V": {"on_each_member's_sign": {"agree": 3, "disagree": 0}, "on_each_pair's_order": {"agree": 3, "disagree": 0}, "mean_difference": 0.06, "mean_absolute_difference_as_percent_of_the_mean_size": 5.0, "mean_absolute_difference_in_changes_between_members_as_percent_of_their_mean_size": 8.0}, "r²SCAN-D4 against ωB97M-V": {"on_each_member's_sign": {"agree": 3, "disagree": 0}, "on_each_pair's_order": {"agree": 3, "disagree": 0}, "mean_difference": 0.0167, "mean_absolute_difference_as_percent_of_the_mean_size": 7.6, "mean_absolute_difference_in_changes_between_members_as_percent_of_their_mean_size": 15.6}, "B2GP-PLYP-D3(BJ) against ωB97M-V": {"on_each_member's_sign": {"agree": 3, "disagree": 0}, "on_each_pair's_order": {"agree": 3, "disagree": 0}, "mean_difference": 0.11, "mean_absolute_difference_as_percent_of_the_mean_size": 7.6, "mean_absolute_difference_in_changes_between_members_as_percent_of_their_mean_size": 3.0}, "CCSD(T) against ωB97M-V": {"on_each_member's_sign": {"agree": 3, "disagree": 0}, "on_each_pair's_order": {"agree": 3, "disagree": 0}, "mean_difference": -0.00333, "mean_absolute_difference_as_percent_of_the_mean_size": 1.6, "mean_absolute_difference_in_changes_between_members_as_percent_of_their_mean_size": 3.0}}}, {"quantity": "the threshold at 0 K of dissociative ionisation, in eV", "methods_and_checks": ["A threshold is the least energy that an electron has to bring for the parts at rest, with no barrier or resonance calculated, and a negative one means that the step gives out energy. Single points in PySCF, in a triple-zeta basis with diffuse functions (quadruple zeta for CCSD(T)), on ωB97X-D3(BJ) structures, with a shared spin–orbit shift and, unless the value is vertical, zero-point energy. A member may never have been made. Each ion has the lowest form that any start reached. Other isomers weren't searched for, and may lie lower. The check that follows covers only the members that are marked as within it. On 16 measured thresholds of dissociative ionisation (of halomethanes, three hydrides and three carbonyls), ωB97M-V is off by a mean of 0.25 eV (2.1%), which passes the limit of 3% that was set beforehand, as do its trends."], "members": [{"member": "e⁻ + InH → In⁺ + H + 2 e⁻", "ωB97M-V": 8.24, "PBE0-D3(BJ)": 8.19, "r²SCAN-D4": 8.33, "B2GP-PLYP-D3(BJ)": 8.1, "CCSD(T)": 8.21}, {"member": "e⁻ + InH(NH2) → In(NH2)⁺ + H + 2 e⁻", "ωB97M-V": 9.0, "PBE0-D3(BJ)": 8.87, "r²SCAN-D4": 9.04, "B2GP-PLYP-D3(BJ)": 8.78, "CCSD(T)": 8.94}, {"member": "e⁻ + InH(NH2)2 → In(NH2)2⁺ + H + 2 e⁻", "ωB97M-V": 9.71, "PBE0-D3(BJ)": 9.54, "r²SCAN-D4": 9.64, "B2GP-PLYP-D3(BJ)": 9.59, "CCSD(T)": 9.74}], "agreement": {"margin": 0.05, "all methods": {"on_each_member's_sign": {"agree": 3, "disagree": 0}, "on_each_pair's_order": {"agree": 3, "disagree": 0}}, "PBE0-D3(BJ) against ωB97M-V": {"on_each_member's_sign": {"agree": 3, "disagree": 0}, "on_each_pair's_order": {"agree": 3, "disagree": 0}, "mean_difference": -0.117, "mean_absolute_difference_as_percent_of_the_mean_size": 1.3, "mean_absolute_difference_in_changes_between_members_as_percent_of_their_mean_size": 8.2}, "r²SCAN-D4 against ωB97M-V": {"on_each_member's_sign": {"agree": 3, "disagree": 0}, "on_each_pair's_order": {"agree": 3, "disagree": 0}, "mean_difference": 0.02, "mean_absolute_difference_as_percent_of_the_mean_size": 0.7, "mean_absolute_difference_in_changes_between_members_as_percent_of_their_mean_size": 10.9}, "B2GP-PLYP-D3(BJ) against ωB97M-V": {"on_each_member's_sign": {"agree": 3, "disagree": 0}, "on_each_pair's_order": {"agree": 3, "disagree": 0}, "mean_difference": -0.16, "mean_absolute_difference_as_percent_of_the_mean_size": 1.8, "mean_absolute_difference_in_changes_between_members_as_percent_of_their_mean_size": 6.8}, "CCSD(T) against ωB97M-V": {"on_each_member's_sign": {"agree": 3, "disagree": 0}, "on_each_pair's_order": {"agree": 3, "disagree": 0}, "mean_difference": -0.02, "mean_absolute_difference_as_percent_of_the_mean_size": 0.4, "mean_absolute_difference_in_changes_between_members_as_percent_of_their_mean_size": 6.1}}}, {"quantity": "the threshold at 0 K of dissociative attachment, with the electron on what remains, in eV", "methods_and_checks": ["A threshold is the least energy that an electron has to bring for the parts at rest, with no barrier or resonance calculated, and a negative one means that the step gives out energy. Single points in PySCF, in a triple-zeta basis with diffuse functions (quadruple zeta for CCSD(T)), on ωB97X-D3(BJ) structures, with a shared spin–orbit shift and, unless the value is vertical, zero-point energy. A member may never have been made. Each ion has the lowest form that any start reached. Other isomers weren't searched for, and may lie lower. Thresholds of attachment aren't checked against measurements."], "members": [{"member": "e⁻ + InH → In⁻ + H", "note": "One determinant may give only part of the spin–orbit lowering of the free In⁻, so thresholds that produce it may be too high.", "ωB97M-V": 2.24, "PBE0-D3(BJ)": 1.99, "r²SCAN-D4": 1.97, "B2GP-PLYP-D3(BJ)": 2.14, "CCSD(T)": 2.16}, {"member": "e⁻ + InH(NH2)2 → In(NH2)2⁻ + H", "ωB97M-V": 1.27, "PBE0-D3(BJ)": 1.19, "r²SCAN-D4": 1.16, "B2GP-PLYP-D3(BJ)": 1.12, "CCSD(T)": 1.17}], "agreement": {"margin": 0.05, "all methods": {"on_each_member's_sign": {"agree": 2, "disagree": 0}, "on_each_pair's_order": {"agree": 1, "disagree": 0}}, "PBE0-D3(BJ) against ωB97M-V": {"on_each_member's_sign": {"agree": 2, "disagree": 0}, "on_each_pair's_order": {"agree": 1, "disagree": 0}, "mean_difference": -0.165, "mean_absolute_difference_as_percent_of_the_mean_size": 9.4, "mean_absolute_difference_in_changes_between_members_as_percent_of_their_mean_size": 17.5}, "r²SCAN-D4 against ωB97M-V": {"on_each_member's_sign": {"agree": 2, "disagree": 0}, "on_each_pair's_order": {"agree": 1, "disagree": 0}, "mean_difference": -0.19, "mean_absolute_difference_as_percent_of_the_mean_size": 10.8, "mean_absolute_difference_in_changes_between_members_as_percent_of_their_mean_size": 16.5}, "B2GP-PLYP-D3(BJ) against ωB97M-V": {"on_each_member's_sign": {"agree": 2, "disagree": 0}, "on_each_pair's_order": {"agree": 1, "disagree": 0}, "mean_difference": -0.125, "mean_absolute_difference_as_percent_of_the_mean_size": 7.1, "mean_absolute_difference_in_changes_between_members_as_percent_of_their_mean_size": 5.2}, "CCSD(T) against ωB97M-V": {"on_each_member's_sign": {"agree": 2, "disagree": 0}, "on_each_pair's_order": {"agree": 1, "disagree": 0}, "mean_difference": -0.09, "mean_absolute_difference_as_percent_of_the_mean_size": 5.1, "mean_absolute_difference_in_changes_between_members_as_percent_of_their_mean_size": 2.1}}}]}